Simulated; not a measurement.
{"formula": "Ba3OsO7", "space_group": "P4/mbm", "property": "refractive index and optical absorption", "method": {"name": "r²SCAN by independent particles, moved to HSE06's gap, without excitons, local fields, phonons or spin–orbit coupling", "program": "dft"}, "notes": ["The onsets share the error of HSE06's gap. In our tests on 13 compounds of Ru, Rh or Os without moments, to which it gave under 2.3 eV, HSE06's gap was always wider than the measured one, by 0.35 eV on average."], "caution": "Some of these results are doubtful; see the notes after them.", "values": {"refractive_index_at_long_wavelengths": 2.6, "electronic_permittivity": 6.75, "refractive_index_at_589_nm": 2.61, "refractive_index_at_589_nm_by_polarisation": {"across c": 2.56, "along c": 2.7}, "birefringence_at_long_wavelengths": 0.02, "birefringence_at_589_nm": 0.139, "abbe_number": null, "onset_of_direct_absorption_at_1_per_μm_eV": 1.25, "onset_above_band_gap_eV": 0.15, "onset_of_direct_absorption_at_10_per_μm_eV": 1.54, "direct_absorption_at_589_nm_per_μm": 12, "efficiency_of_an_ideal_solar_cell_0.5_μm_thick_by_direct_absorption_percent": 27.2}, "structure": {"cell": {"a": 7.83, "c": 5.696}, "sites": [["Ba", "2a", 0, 0, 0], ["Ba", "4h", 0.1849, 0.6849, 0.5], ["Os", "2d", 0, 0.5, 0], ["O", "2b", 0, 0, 0.5], ["O", "4g", 0.1669, 0.6669, 0], ["O", "8k", 0.3836, 0.8836, 0.2319]], "relaxed_in": "r²SCAN", "starting_structure": "a calculated one from the Alexandria database"}, "ground_state": {"method": "r²SCAN", "program": "dft", "energy_above_hull_meV_per_atom": 33, "magnetic_order": "none"}, "notes_on_the_results": {"notes": ["The shift to HSE06's gap, of 0.65 eV, is probably set by d or f levels. It would then be false for the other transitions, and this spectrum far from the real one.", "Every transition is moved up by 0.65 eV, which makes the least direct gap 1.20 eV, as in HSE06. The band gap in HSE06 is 1.10 eV, and without phonons nothing is absorbed between the two.", "The transition across r²SCAN's least direct gap, at Z, is forbidden or nearly so: its Kane energy 2|p|²/m is under 0.01 eV. The first transition at that point whose mean Kane energy is 1 eV or more lies 1.92 eV higher.", "The polarisations' onsets lie close together: their spread, from where one reaches 1 per μm to where all do, is 0.07 eV.", "Up to 8 eV, the mean ε₂, smoothed by 0.1 eV, has peaks of 4.1 at 1.6 eV, 6.7 at 3.2 eV, 9.1 at 3.9 eV and 2.9 at 5.0 eV.", "Light of 589 nm lies above the direct gap, so the index there is the real part of a complex one, which we haven't tested and which can change fast with the wavelength. The mean index rises by 0.0890 from 656 to 486 nm, for an Abbe number of 18.1, which doesn't count, since the crystal absorbs at or near those wavelengths.", "Sunlight (AM1.5G) offers 44.3 mA/cm² above the band gap of 1.10 eV, of which a film 500 nm thick on a mirror, with no reflection at its front, absorbs 36.9 by direct transitions. With only the radiative loss of a perfect absorber with that gap, a film's efficiency would be 27.2%. That is as uncertain as the absorption near the edge.", "The shift exceeds the gap that it corrects, so the strength of the absorption near the edge is uncertain. If p, d or f levels of Os form a band edge, spin–orbit coupling mixes them, which can brighten a weak or forbidden transition, though not one that parity forbids.", "Spin–orbit coupling, which is left out, narrows the least direct gap by 0.15 eV, and may move the onsets by as much.", "The remaining notes are on the crystal's structure and ground state.", "In r²SCAN, a gap as narrow as this crystal's is often half the real one, or less."], "on_the_method": {"known_error": "In our test on pyrite, in which so large a shift was set by d levels, this method put the edge of absorption over 1 eV too high."}}, "run_times": {"this_property": ["HSE06 single point with band energies (22 atoms, 54 k-points, bands at 7 k-points): 22 s on 16 vCPUs (AMD EPYC).", "r²SCAN single point with independent-particle optics (22 atoms, 96 k-points, 48-point k-mesh for the optics, 200 bands, k·p interpolation between the k-points): 1.9 min on 4 vCPUs (Intel Xeon).", "r²SCAN single point with independent-particle optics (22 atoms, 96 k-points, 1 k-point for the optics, 70 empty bands): 45 s on 4 vCPUs (Intel Xeon).", "Together these used 16 vCPU-minutes."]}}